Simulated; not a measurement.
{"title": "GaCl₃(g) → GaCl₂* + Cl*, at an adatom and the nearest rest atom (bare Si and bare Si) on Si(111)-2×2 with adatoms", "sort": "dissociative adsorption", "process": "epitaxy on Si from the vapour, or its doping, pretreatment or contamination", "equation": "GaCl₃(g) → GaCl₂* + Cl*", "surface": "Si(111)-2×2 with adatoms: one adatom over a second-layer atom (the T4 site) and one rest atom in each 2×2 unit, as a model of the clean face's larger reconstruction. It is clean. The site is an adatom and the nearest rest atom (Si and Si), which are bare. In the equation, * marks a group on the surface.", "molecules": ["gallium trichloride"], "series": [{"series": "dissociative adsorption, as the reaction changes (crystal: Si; face: (111)-2×2 with adatoms; cover of the other sites: none; at an adatom and the nearest rest atom (bare Si and bare Si))", "what_changes": "the reaction", "here": "GaCl₃(g) → GaCl₂* + Cl*"}, {"series": "dissociative adsorption, as the crystal changes (reaction: GaCl₃(g) → GaCl₂* + Cl*; face: (111)-2×2 with adatoms; cover of the other sites: none; site: an adatom and the nearest rest atom)", "what_changes": "the crystal", "here": "Si, at an adatom and the nearest rest atom (bare Si and bare Si)"}], "method": {"slab": "The slab has 8 atomic layers, and was built at the bulk's r²SCAN+rVV10 lattice constants. Its lowest two layers are held, as is the underside's ending of H. The top's reconstruction and cover were chosen, and weren't tested against others. For this record DFT relaxed all but the 36 held atoms of the slab's 111 (Si₉₉H₁₂), in a periodic cell of 13.31 by 13.31 Å at 60° (1.54 nm²) that is 30 Å high.", "dft": "Plane-wave PAW DFT in our DFT code, with a cutoff of 510 eV (around which the plane waves fade out), a 2×2 mesh of k-points shifted from Γ by 0.5 and 0.5 of a step, Gaussian smearing of 0.02 eV and a dipole correction. Each gas is one molecule in a box, at the same cutoff. Structures were converged on r²SCAN+rVV10's own forces, to 0.03 eV/Å unless a doubt says otherwise, by our optimiser, in which a learned potential only chooses the next point. Each energy is then a single point with a search for lower electronic states, magnetic ones included. The values in HSE06-D3(BJ), rev-vdW-DF2 and RPBE are such single points on r²SCAN+rVV10's structures, and not those methods' own minima or saddles. RPBE has no dispersion term, so can put a state that dispersion binds, as it does a large adsorbed molecule, far too high. The values on a finer k-mesh are single points on the same structures. VASP 6.6.1 repeated r²SCAN+rVV10's single points, with its own PAW datasets and a cutoff of 600 eV.", "search": "Paths were searched with the potential PET-MAD (PET-MAD-S 1.6, learned from r²SCAN without spin), with D3(BJ) added. From 4 choices of reacting atoms it relaxed 99 poses with the bonds half made, tried to climb from 8 of them to saddles, and drove the bonds from 10 other starts, and found 12 paths, repeats included. The choices were of these sorts: GaCl₂ goes to the Si adatom and Cl to the Si rest atom; GaCl₂ goes to the Si rest atom and Cl to the Si adatom. One of the lowest paths was then tried in DFT. A lower path, or another reaction altogether, may exist. Any barrier between the gas and the path's start wasn't searched for in DFT.", "zero_point_terms": "They are harmonic, from the vibrations of 15 atoms at and around the reacting bonds, with all the others held. Each is for r²SCAN+rVV10's own states, and needn't suit a method whose value is between others."}, "known_errors": ["This sort of step missed our check against measurements. Against 3 measured activation energies of hydrides' and HCl's sticking on Si(001) and Ge(001), with zero-point terms added and the lowest of our mechanisms for each, r²SCAN+rVV10 was off by 0.33 eV on average (98% of their mean size), and too low in each. On the same structures the error was 0.26 eV (77%) in HSE06-D3(BJ), 0.21 eV (62%) in rev-vdW-DF2, 0.19 eV (57%) in RPBE. An apparent activation energy of sticking is only a rough measure of the saddle's energy from the gas.", "In 94 random steps of this kind, a second search with two to four times the tries found a path more than 0.1 eV lower, or one with no barrier, in 6, where barriers averaged 1.0 eV. Six slower ones hadn't ended, and neither search can find a mechanism that wasn't among its routes.", "On our structures, mostly of non-metals, VASP's single points repeated 133 of r²SCAN+rVV10's barriers to 0.008 eV on average (1% of their mean size), and 159 reaction energies to 0.012 eV (1%). A finer k-mesh moved such values by under 0.01 eV on average (under 1%), and by 0.17 eV at most.", "Energies are electronic ones, extrapolated to no smearing, with no zero-point, thermal or entropy terms and no spin–orbit coupling. They hold for this slab and coverage, and the slab's size wasn't varied for this case."], "reacting_bonds": {"site_and_mechanism": "GaCl₂ goes to the Si rest atom and Cl to the Si adatom", "bonds_to_form": ["Ga112–Si3", "Cl113–Si110"], "bonds_to_break": ["Ga112–Cl113"], "bonds_free_to_break_or_stay": ["Si110–Si4"]}, "outcome": "No barrier was found along this path. DFT followed it downhill to the reacted state. It starts 0.44 eV below the reactants apart, with the gas's nearest atom 3.8 Å from one of the surface's. That took a rough scan of the bonds' lengths out of a shallow minimum, which rose by no more than 0.01 eV. The gas can also stay whole, as the adsorbed complex, and the barrier from that is unknown.", "values": [{"quantity": "barrier from the path's start to its end", "definition": "No saddle was found, in r²SCAN+rVV10. The other methods didn't test that.", "eV": {"r²SCAN+rVV10": 0.0}}, {"quantity": "adsorption energy", "definition": "The energy of the adsorbed complex less that of the reactants apart. It's negative where the gas binds, before it reacts. Only places near the reacting sites were searched.", "eV": {"r²SCAN+rVV10": -2.19, "HSE06-D3(BJ)": -2.37, "rev-vdW-DF2": -2.09, "RPBE": -1.23, "r²SCAN+rVV10 on a finer k-mesh": -2.2, "r²SCAN+rVV10 in VASP": -2.21}, "agreement": "The slab's 3 methods with dispersion agree on the sign, and span 0.28 eV, or 13% of r²SCAN+rVV10's value. RPBE, without dispersion, has the same sign as r²SCAN+rVV10.", "zero_point_term_to_add_eV": {"r²SCAN+rVV10": 0.02}}, {"quantity": "reaction energy", "definition": "The energy of the path's end less that of the reactants apart. It's negative where the step releases energy. The product is the minimum in which this path ends, and may not be the lowest.", "eV": {"r²SCAN+rVV10": -2.53, "HSE06-D3(BJ)": -2.82, "rev-vdW-DF2": -2.37, "RPBE": -1.76, "r²SCAN+rVV10 on a finer k-mesh": -2.53, "r²SCAN+rVV10 in VASP": -2.56}, "agreement": "The slab's 3 methods with dispersion agree on the sign, and span 0.45 eV, or 18% of r²SCAN+rVV10's value. RPBE, without dispersion, has the same sign as r²SCAN+rVV10.", "zero_point_term_to_add_eV": {"r²SCAN+rVV10": 0.05}}], "states": {"about": "All of these are r²SCAN+rVV10's, unless a key names another method. An atom's number is its place in the cell, and a bonded neighbour is any atom within about 1.3 times the sum of the covalent radii, which at a saddle can be a mere contact. Energies count from the surface before the step, with any arriving gas far away. Bader's charges are left out where their basins were doubtful, and on a slab with covalent bonds between like atoms, where their signs can mislead. Löwdin's are on another scale, and are too positive by the electrons that their orbitals miss, as their mean shows. A slab's gap and edges are those of the whole thin slab at its k-points, surface states and underside included, so they aren't the material's own. Those points omit Γ, so they can overstate even the slab's gap, and serve only to compare states. Where a molecule has no bound empty level, its LUMO is a state of its box. The dipole is the whole cell's, and is positive where its positive end is on top.", "in_order": [{"state": "the surface before the step", "is": "a minimum", "lengths_Å": {"Si110–Si4": 2.47}, "bonded_neighbours_Å": {"Si3": "Si15 2.35, Si17 2.35, Si14 2.35", "Si4": "Si16 2.39, Si13 2.40, Si18 2.40, Si110 2.47", "Si110": "Si16 2.40, Si2 2.46, Si4 2.47, Si6 2.47"}, "loewdin_charges_e": {"Si3": -0.18, "Si4": 0.07, "Si110": 0.15, "mean of all atoms": 0.04}, "gap_eV": {"r²SCAN+rVV10": 0.8, "HSE06-D3(BJ)": 1.12}, "band_edges_from_the_vacuum_eV": {"r²SCAN+rVV10": {"highest_filled": -5.12, "lowest_empty": -4.32}, "HSE06-D3(BJ)": {"highest_filled": -5.25, "lowest_empty": -4.12}}, "dipole_e_Å": -0.23}, {"state": "the arriving gas", "is": "a molecule of GaCl₃", "lengths_Å": {"Ga112–Cl113": 2.1}, "bonded_neighbours_Å": {"Ga112": "Cl113 2.10, Cl114 2.10, Cl115 2.10", "Cl113": "Ga112 2.10"}, "loewdin_charges_e": {"Ga112": 0.85, "Cl113": -0.21, "mean of all atoms": 0.05}, "homo_lumo_gap_eV": {"r²SCAN+rVV10": 5.66, "HSE06-D3(BJ)": 6.6}}, {"state": "the adsorbed complex", "is": "a minimum off the path, the lowest that was found with the gas whole, which may lie at another site", "energy_eV": -2.19, "lengths_Å": {"Ga112–Cl113": 2.22, "Ga112–Si3": 2.4, "Cl113–Si110": 3.1}, "bonded_neighbours_Å": {"Si3": "Si14 2.33, Si17 2.33, Si15 2.33, Ga112 2.40", "Si110": "Si2 2.43, Si6 2.44, Si16 2.45, Si4 2.53", "Ga112": "Cl115 2.22, Cl114 2.22, Cl113 2.22, Si3 2.40", "Cl113": "Ga112 2.22"}, "loewdin_charges_e": {"Si3": -0.04, "Si110": 0.23, "Ga112": 0.52, "Cl113": -0.29, "mean of all atoms": 0.04}, "gap_eV": {"r²SCAN+rVV10": 0.83, "HSE06-D3(BJ)": 1.16}, "dipole_e_Å": -0.99}, {"state": "the path's start", "is": "no minimum, but the point from which DFT's free relaxation began, as the potential's search placed it", "energy_eV": -0.44, "lengths_Å": {"Ga112–Si3": 3.93, "Cl113–Si110": 3.83, "Ga112–Cl113": 2.12, "Si110–Si4": 2.47}}, {"state": "the path's end", "is": "a minimum", "energy_eV": -2.53, "lengths_Å": {"Ga112–Si3": 2.37, "Cl113–Si110": 2.07, "Ga112–Cl113": 4.28, "Si110–Si4": 2.47}, "bonded_neighbours_Å": {"Si3": "Si14 2.33, Si17 2.33, Si15 2.34, Ga112 2.37", "Si4": "Si16 2.37, Si13 2.42, Si18 2.42, Si110 2.47", "Si110": "Cl113 2.07, Si2 2.45, Si6 2.45, Si4 2.47, Si16 2.64", "Ga112": "Cl115 2.14, Cl114 2.14, Si3 2.37", "Cl113": "Si110 2.07"}, "loewdin_charges_e": {"Si3": -0.03, "Si4": 0.02, "Si110": 0.4, "Ga112": 0.56, "Cl113": -0.2, "mean of all atoms": 0.04}, "gap_eV": {"r²SCAN+rVV10": 0.72, "HSE06-D3(BJ)": 1.03}, "dipole_e_Å": -0.62}]}, "structures": {"about": "Positions in Å of the reacting groups and the atoms that hold them, with the vacuum along +z. The slab is periodic in its plane, so two bonded atoms may be printed a cell apart. The minima and saddles are r²SCAN+rVV10's.", "the path's start": "Si2 8.96 0.10 17.60; Si3 5.60 1.93 18.23; Si4 12.12 1.93 17.59; Si6 8.96 3.75 17.60; Si13 13.26 -0.12 17.08; Si14 6.61 0.12 17.09; Si15 3.50 1.93 17.12; Si16 10.01 1.93 16.46; Si17 6.61 3.73 17.09; Si18 13.26 3.98 17.08; Si110 10.00 1.93 18.88; Ga112 6.36 1.91 22.09; Cl113 8.45 2.18 22.37; Cl114 5.12 3.59 22.42; Cl115 5.61 -0.06 22.22", "the path's end": "Si2 9.00 0.16 17.65; Si3 5.56 1.92 17.70; Si4 12.00 1.92 17.66; Si6 9.00 3.69 17.64; Si13 13.20 -0.10 17.09; Si14 6.69 0.00 17.01; Si15 3.33 1.92 17.01; Si16 9.99 1.92 16.41; Si17 6.69 3.85 17.01; Si18 13.20 3.94 17.09; Si110 9.96 1.92 19.06; Ga112 5.70 1.92 20.06; Cl113 9.84 1.93 21.12; Cl114 5.74 3.72 21.22; Cl115 5.76 0.12 21.22"}, "run_times": ["relaxations with the learned potential PET-MAD and D3(BJ) (111 atoms): 31 s on 8 vCPUs (AMD EPYC).", "search for the step's paths with the learned potential PET-MAD and D3(BJ) (115 atoms): 1,326 s on 16 vCPUs (AMD EPYC).", "r²SCAN+rVV10 relaxation in our DFT code, with the learned potential PET-MAD choosing the steps, 3 runs (111 to 115 atoms): 46 to 95 s each on 16 vCPUs (AMD EPYC).", "r²SCAN+rVV10 single point in our DFT code, with a search for lower electronic states, 6 runs (111 to 115 atoms): 126 to 384 s each on 16 vCPUs (AMD EPYC, Intel Xeon).", "r²SCAN+rVV10 relaxation of a molecule in our DFT code, with the learned potential PET-MAD choosing the steps (4 atoms): 15 s on 8 vCPUs (AMD EPYC).", "r²SCAN+rVV10 single point of a molecule in our DFT code, with a search for lower electronic states, 2 runs (4 atoms): 17 to 55 s each on 8 vCPUs (AMD EPYC, Intel Xeon).", "r²SCAN+rVV10 search for saddles and their ends in our DFT code, with the learned potential PET-MAD choosing the steps (115 atoms): 339 s on 16 vCPUs (AMD EPYC).", "rev-vdW-DF2 single point of a molecule in our DFT code, with a search for lower electronic states (4 atoms): 13 s on 8 vCPUs (AMD EPYC).", "RPBE single point of a molecule in our DFT code, with a search for lower electronic states (4 atoms): 8 s on 8 vCPUs (AMD EPYC).", "HSE06-D3(BJ) single point of a molecule in our DFT code, with a search for lower electronic states (4 atoms): 15 s on 8 vCPUs (AMD EPYC).", "rev-vdW-DF2 single point in our DFT code, with a search for lower electronic states (111 atoms): 88 s on 16 vCPUs (AMD EPYC).", "RPBE single point in our DFT code, with a search for lower electronic states (111 atoms): 73 s on 16 vCPUs (AMD EPYC).", "HSE06-D3(BJ) single point in our DFT code, with a search for lower electronic states (111 atoms): 20 s on one H200.", "rev-vdW-DF2 single points on 2 structures in our DFT code, with a search for lower electronic states (115 atoms): 533 s on 16 vCPUs (Intel Xeon).", "RPBE single points on 2 structures in our DFT code, with a search for lower electronic states (115 atoms): 204 s on 16 vCPUs (AMD EPYC).", "HSE06-D3(BJ) single points on 2 structures in our DFT code, with a search for lower electronic states (115 atoms): 2,118 s on 16 vCPUs (AMD EPYC 9755).", "r²SCAN+rVV10 single points on 2 structures in our DFT code, with a search for lower electronic states (115 atoms): 2,357 s on 16 vCPUs (Intel Xeon).", "r²SCAN+rVV10 force constants by finite differences in our DFT code, 3 runs (111 to 115 atoms): 560 to 1,088 s each on 16 vCPUs (AMD EPYC).", "r²SCAN+rVV10 force constants by finite differences in our DFT code (4 atoms): 50 s on 8 vCPUs (AMD EPYC)."]}